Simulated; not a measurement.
{"formula": "Ag3VS4", "space_group": "Pmn2_1", "property": "Seebeck coefficient against doping and temperature", "of": {"carriers": "electrons"}, "method": {"name": "Boltzmann equation at a constant relaxation time, on HSE06's bands with spin–orbit coupling, as our own script fitted them to its levels and r²SCAN's", "program": "The DFT code and BoltzTraP2 26.3.1", "known_error": "In our tests on 16 doped crystals with gaps under 1 eV in r²SCAN, it missed 66 measured coefficients by 20 μV/K in the median, and nine in ten by under 70."}, "notes": ["BoltzTraP2 interpolated the bands from 159 k-points that symmetry leaves distinct, and misses further points near the edges by about 2 meV.", "Each mass is that of one parabolic band with as many electrons and the same conductivity or Seebeck coefficient.", "The values without an axis are for grains of all orientations side by side.", "While one sign of carrier conducts, the coefficient depends on how the relaxation time changes with energy, and not on its length. The second set of values has scattering in proportion to the density of states, which in doped crystals missed measurements by more, nearly always falling short, and sometimes had the wrong sign.", "Doping only moves the Fermi level in the static crystal's bands, which is crude at 10²¹ per cm³. Phonon drag and polarons are left out, and whether the crystal can be so doped or so heated isn't calculated.", "The remaining notes are on the crystal's structure and ground state.", "r²SCAN puts Cu's and Ag's filled d levels too high, so such a compound's gap is typically 0.6 to 1.1 eV too narrow, and can close."], "caution": "Some of these results are doubtful; see the notes after them.", "structure": {"cell": {"a": 7.736, "b": 6.824, "c": 6.692}, "sites": [["Ag", "2a", 0, 0.1507, 0], ["Ag", "4b", 0.2487, 0.3221, 0.4933], ["V", "2a", 0, 0.8218, 0.5137], ["S", "2a", 0, 0.1193, 0.626], ["S", "2a", 0, 0.8242, 0.1921], ["S", "4b", 0.2309, 0.6716, 0.6204]], "relaxed_in": "r²SCAN", "starting_structure": "a calculated one from the Alexandria database"}, "values": {"net_doping_per_cm3": [1e+18, 1e+19, 1e+20, 1e+21], "seebeck_coefficient_microvolt_per_K": {"300 K": [-702, -503, -307, -119], "600 K": [-760, -561, -363, -165], "900 K": [-760, -590, -392, -192]}, "seebeck_coefficient_with_scattering_by_density_of_states_microvolt_per_K": {"300 K": [-638, -440, -250, -95], "600 K": [-731, -532, -336, -146], "900 K": [-571, -569, -373, -176]}, "seebeck_coefficient_by_axis_microvolt_per_K": {"a": {"300 K": [-690, -492, -297, -111], "600 K": [-750, -551, -353, -155], "900 K": [-700, -592, -394, -199]}, "b": {"300 K": [-671, -473, -275, -80], "600 K": [-724, -525, -327, -127], "900 K": [-716, -563, -365, -168]}, "c": {"300 K": [-719, -521, -324, -134], "600 K": [-773, -575, -376, -176], "900 K": [-783, -597, -398, -197]}}, "conductivity_over_relaxation_time_1e18_per_ohm_m_s": {"300 K": [0.013, 0.13, 1.3, 11], "600 K": [0.0097, 0.097, 0.96, 8.6], "900 K": [0.0077, 0.076, 0.75, 6.8]}, "conductivity_over_relaxation_time_by_axis_1e18_per_ohm_m_s": {"a": {"300 K": [0.0055, 0.055, 0.53, 4.5], "600 K": [0.0038, 0.038, 0.37, 3.2], "900 K": [0.003, 0.029, 0.28, 2.6]}, "b": {"300 K": [0.011, 0.11, 1.0, 7.4], "600 K": [0.0061, 0.061, 0.59, 4.7], "900 K": [0.0042, 0.041, 0.4, 3.4]}, "c": {"300 K": [0.022, 0.22, 2.2, 21], "600 K": [0.019, 0.19, 1.9, 18], "900 K": [0.016, 0.16, 1.6, 15]}}, "undoped_seebeck_coefficient_microvolt_per_K": {"900 K": 395}, "undoped_seebeck_coefficient_with_scattering_by_density_of_states_microvolt_per_K": {"900 K": 725}, "undoped_seebeck_coefficient_by_axis_microvolt_per_K": {"a": {"900 K": 701}, "b": {"900 K": 539}, "c": {"900 K": 21}}, "undoped_conductivity_over_relaxation_time_1e18_per_ohm_m_s": {"900 K": 0.0021}, "undoped_conductivity_over_relaxation_time_by_axis_1e18_per_ohm_m_s": {"a": {"900 K": 0.0022}, "b": {"900 K": 0.0017}, "c": {"900 K": 0.0025}}, "undoped_carriers_of_each_sign_per_cm3": {"900 K": 7.3e+16}, "fermi_level_above_the_conduction_band_bottom_eV": {"300 K": [-0.14, -0.08, -0.02, 0.06], "600 K": [-0.35, -0.23, -0.11, 0.03], "900 K": [-0.57, -0.39, -0.21, -0.02]}, "conductivity_mass_in_electron_masses": {"300 K": [2.2, 2.2, 2.2, 2.5], "600 K": [2.9, 2.9, 2.9, 3.3], "900 K": [3.7, 3.7, 3.8, 4.1]}, "seebeck_mass_in_electron_masses": {"300 K": [5.0, 5.0, 5.0, 4.5], "600 K": [3.9, 3.9, 3.9, 3.5], "900 K": [3.3, 3.3, 3.3, 3.0]}, "highest_power_factor_over_relaxation_time_1e10_W_per_m_K2_s": {"300 K": 18, "600 K": 24, "900 K": 25}, "doping_at_that_power_factor_per_cm3": {"300 K": 5e+20, "600 K": 8e+20, "900 K": 1e+21}, "seebeck_coefficient_at_that_power_factor_microvolt_per_K": {"300 K": -174, "600 K": -188, "900 K": -192}, "gap_of_these_bands_eV": 1.38}, "ground_state": {"method": "r²SCAN", "program": "dft", "energy_above_hull_meV_per_atom": 0, "magnetic_order": "none"}, "notes_on_the_results": {"notes": ["The bands are r²SCAN's, corrected by a fit to HSE06's own levels at 38 k-points. Near the edges the fit misses a point that is left out of it by about 3 meV, on average.", "The bands have a gap of 1.38 eV, against a gap of 0.81 eV in r²SCAN with spin–orbit coupling.", "Within 0.3 eV of their bottom, the conduction bands have minima at a point near k = (0.29, 0, 0.45) (2 valleys), at the zone-boundary point k = (0.5, 0.5, 0.5) (one valley, shared by 2 bands, 0.01 eV higher), at the zone-boundary point k = (0.5, 0, 0.5) (one valley, 0.01 eV higher), at a point near k = (0, 0.5, 0.4) (2 valleys, 0.25 eV higher) and further off at other points. Here k is in the reciprocal axes of the conventional cell. Valleys with a barrier of under 15 meV between them count as one.", "The undoped crystal's own electrons and holes change the coefficient by 10 μV/K or more up to 10¹⁸ per cm³ at 900 K, and the second set's often at heavier doping and lower temperature too. Those values hang on the gap, and on giving electrons and holes the same relaxation time.", "The undoped values hang on the gap, and the coefficient above all on the assumption that electrons and holes have the same relaxation time. At 900 K they hold only for a perfect crystal, since a real one's defects can outnumber so few carriers. At 300 and 600 K the gap is too wide for the sums to give them.", "The highest power factor is sought among the dopings of 10¹⁷ to 10²¹ per cm³ that give the coefficient the carriers' own sign, and leave the Fermi level within 0.5 eV of the gap. At 900 K it is still rising at one of those limits."]}, "run_times": {"this_property": ["r²SCAN+SOC single point with band energies, 7 runs (16 atoms, 54 k-points): from 26 s (bands at 8 k-points) to 61 s (bands at 66 k-points) on 16 vCPUs (AMD EPYC), summing to 4.5 min.", "Gaussian-process model of a hybrid's correction to the bands, 3 runs: 1 to 2 s each on 4 vCPUs (AMD EPYC), summing to 5 s.", "HSE06+SOC single point with band energies, 5 runs (16 atoms, 3×3×3 k-mesh, bands at 6 k-points, light settings): 93 s to 3.2 min each on 32 vCPUs (AMD EPYC), summing to 12 min.", "BoltzTraP2, band interpolation and Boltzmann transport (16 atoms, 32 bands, 159 irreducible k-points): 7 s on 4 vCPUs (AMD EPYC).", "BoltzTraP2, band interpolation and search for valleys (16 atoms, 32 bands, 159 irreducible k-points): 3 s on 4 vCPUs (AMD EPYC).", "Together these used 7.4 vCPU-hours."]}}